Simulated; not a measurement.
{"formula": "Cs2MgSe2", "space_group": "Ibam", "property": "band gap under pressure", "method": {"name": "r²SCAN+rVV10, from cells of slightly less and more volume with the shape and atoms relaxed, at 0 K", "program": "dft", "known_error": "In our tests of r²SCAN on nine mostly stiff crystals without moments, the gap's dE/d ln V was on average 1.0 eV from the measured one and its dE/dP 7 meV per GPa, though a soft crystal's error per GPa can be many times that."}, "notes": ["The remaining notes are on the crystal's structure and ground state.", "The gap in r²SCAN+rVV10 is typically 20 to 30% too narrow, by our tests."], "values": {"gap_slope_with_pressure_meV_per_GPa": 170, "gap_slope_with_log_volume_eV": -3.71, "least_direct_gap_slope_with_log_volume_eV": -4.47, "hydrostatic_bulk_modulus_GPa": 21.9}, "structure": {"cell": {"a": 7.577, "b": 14.327, "c": 6.742}, "sites": [["Cs", "8j", 0.1575, 0.3505, 0], ["Mg", "4a", 0, 0, 0.25], ["Se", "8j", 0.1822, 0.0981, 0]], "relaxed_in": "r²SCAN+rVV10", "starting_structure": "a calculated one, made by putting other elements into a structure from the Materials Project or the Crystallography Open Database and relaxing it with the learned potential PET-OMat"}, "ground_state": {"method": "r²SCAN+rVV10", "program": "dft", "energy_above_hull_meV_per_atom": 0, "band_gap_eV": 2.89, "magnetic_order": "none"}, "notes_on_the_results": {"notes": ["With 2% less and more volume (steps of 0.02 in ln V), and the shape and atoms relaxed, the pressure changes by +0.46 and −0.41 GPa, which is a bulk modulus of 21.9 GPa. Each 1% of volume changes a by 0.41%, b by 0.32% and c by 0.27%.", "The r²SCAN+rVV10 gap changes by +75 meV when squeezed and by −73 meV when stretched, so dE/d ln V is −3.71 eV and dE/dP is 169.6 meV per GPa.", "The least direct gap changes by +91 meV when squeezed and by −88 meV when stretched, so its dE/d ln V is −4.47 eV and its dE/dP is 204.3 meV per GPa."]}, "run_times": {"this_property": ["r²SCAN+rVV10 relaxation in a fixed cell, 6 runs (10 atoms, 120 k-points): from 6 s (1 step) to 15 s (3 steps) on 16 vCPUs, summing to 54 s.", "r²SCAN+rVV10 single point with band energies, 3 runs (10 atoms, 32 k-points, bands at 25 k-points): 8 to 9 s each on 4 vCPUs (AMD EPYC), summing to 26 s.", "Together these used 16 vCPU-minutes."]}}